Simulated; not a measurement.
{"formula": "Ti10FeSb5", "space_group": "I422", "property": "Bader charges", "method": {"name": "r²SCAN, with Bader's analysis of the density", "program": "our DFT code", "known_error": "In our tests on over 100 crystals, our DFT code's and VASP's mean charges of an element differed by 0.01 e in the median, and by about 0.3 e at most, in perchlorates, where our DFT code's match a calculation with all the electrons."}, "notes": ["Sites are numbered by element in the order of the structure's list, and are given only where an element's atoms differ by 0.05 e or more.", "A Bader charge is not an oxidation state: in a salt it's usually smaller, and in an alloy it also counts how the atoms share the space.", "Our own script averages the atoms' charges, and gives any maximum of the density on a bond between two like atoms of a non-metal or metalloid to those atoms.", "Electrons between the atoms, as in an electride, count as an atom's unless the density has a maximum there.", "The values leave out spin–orbit coupling.", "The remaining notes are on the crystal's structure and ground state.", "r²SCAN can give a metal moments that are too large, or that the real one lacks, and can choose the wrong order."], "structure": {"cell": {"a": 10.464, "c": 5.237}, "sites": [["Ti", "4c", 0, 0.5, 0], ["Ti", "16k", 0.0756, 0.2186, 0.2395], ["Fe", "2a", 0, 0, 0], ["Sb", "2b", 0, 0, 0.5], ["Sb", "8j", 0.1634, 0.6634, 0.25]], "relaxed_in": "r²SCAN", "starting_structure": "a calculated one from the Materials Project"}, "values": {"mean_charges_e": {"Ti": 0.97, "Fe": -1.29, "Sb": -1.69}, "charges_of_unlike_sites_e": {"Ti1": 0.82, "Ti2": 1.01, "Sb1": -1.59, "Sb2": -1.72}, "mean_basin_volumes_Å3": {"Ti": 12.7, "Fe": 19.0, "Sb": 28.1}}, "ground_state": {"method": "r²SCAN", "program": "our DFT code", "energy_above_hull_meV_per_atom": 0, "magnetic_order": "antiferromagnetic"}, "run_times": {"this_property": ["Our DFT code, r²SCAN single point with Bader charges (32 atoms, 160 k-points, spin-polarised): 4.3 min on 16 vCPUs (AMD EPYC)."]}}